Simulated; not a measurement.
{"formula": "Cs2NpI5Br", "space_group": "I4mm", "property": "band gap", "method": {"name": "HSE06, without phonons or spin–orbit coupling", "program": "dft", "known_error": "We have no test on such magnets, and in our tests on four magnetic dioxides of actinides HSE06 missed the measured gap by 0.3 eV on average."}, "notes": ["Whether the gap is direct is judged in the zone of the magnetic cell, which is twice as large as the crystal's primitive cell and folds its bands.", "Spin–orbit coupling, which is left out, splits a partly filled f shell, and may change this gap markedly.", "The remaining notes are on the crystal's structure and ground state.", "A partly filled 5f shell has several states in r²SCAN, and a calculation can end in one that is up to 0.1 eV per atom above the lowest, with another gap and another ranking of the magnetic orders.", "The ground state's moments on neptunium are the spins alone, without the orbital moments that spin–orbit coupling brings. The real moments on neptunium, and their order, may be quite different, or they may vanish.", "r²SCAN puts the filled 5f levels of neptunium too high and the empty ones too low, so the real gap may be much wider than r²SCAN's, as it was by 1.5 to 2 eV in our tests of three dioxides.", "r²SCAN+rVV10 can choose the wrong magnetic order, or give one to a crystal that really has none."], "structure": {"cell": {"a": 8.333, "c": 11.486}, "sites": [["Cs", "4b", 0, 0.5, 0], ["Np", "2a", 0, 0, 0.2456], ["I", "2a", 0, 0, 0.5047], ["I", "8c", 0.2537, 0.2537, 0.251], ["Br", "2a", 0, 0, 0.0068]], "relaxed_in": "r²SCAN+rVV10", "starting_structure": "a calculated one from the Alexandria database"}, "values": {"band_gap_eV": 2.19, "gap_type": "indirect", "least_direct_gap_eV": 2.25, "band_gap_with_spin_orbit_eV": null}, "ground_state": {"method": "r²SCAN+rVV10", "program": "dft", "energy_above_hull_meV_per_atom": 4, "band_gap_eV": 1.43, "band_gap_with_spin_orbit_eV": 1.28, "magnetic_order": "antiferromagnetic"}, "notes_on_the_results": {"notes": ["HSE06 with spin–orbit coupling isn't set up here for magnets. The change that the coupling makes in r²SCAN+rVV10 would leave a gap of 2.04 eV, but what it does to this partly filled shell there needn't hold in HSE06."]}, "run_times": {"this_property": ["HSE06 single point with band energies, 2 runs (18 atoms, 8 k-points, bands at 6 k-points, spin-polarised): 12 to 18 min each on 32 vCPUs (Intel Xeon).", "PBEsol+U single point, 2 runs (18 atoms, 4 k-points, spin-polarised): 45 to 71 s each on 4 vCPUs (Intel Xeon).", "PBEsol+U search for the lowest filling of the orbitals (18 atoms, 4 k-points, spin-polarised, light settings): 18 min on 4 vCPUs (Intel Xeon).", "Together these used 18 vCPU-hours."]}}